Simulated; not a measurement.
{"formula": "Ag3TaS4", "space_group": "P-43m", "property": "point defect", "of": {"defect": "P on S's site"}, "method": {"name": "r²SCAN+rVV10 supercell at one k-point, searched from several starting structures in PBEsol, corrected for its size, and set against HSE06's band edges", "program": "VASP 6.6.1, with our DFT code for the band edges and the permittivity, and pydefect 0.10.1 for the correction", "known_error": "Twenty-four acceptors' levels were 0.26 eV from measured ones on average, and mostly too deep; formation energies were 0.5 eV off for Schottky and Frenkel pairs, nearly all in halides, and a like calculation of neutral oxygen vacancies was 0.8 eV off."}, "notes": ["Charges from +1 to −1 were calculated, in a supercell of 48 atoms whose images lie 10.4 Å apart. There, at one mean-value k-point, away from Γ, VASP relaxed nine defect structures with PBEsol, and then, with r²SCAN+rVV10, the best at each charge that the defect held. A relaxation stops, often at its first step in the second functional, once it is predicted to gain under 4 meV more in the first or 8 meV in the second, and that gain is counted. One that runs out of steps may have up to 50 meV left. The size correction (after Kumagai and Oba) uses a static permittivity of 4.9.", "The remaining notes are on the crystal's structure and ground state.", "r²SCAN+rVV10 puts Cu's and Ag's filled d levels too high, so such a compound's gap is typically 0.6 to 1.1 eV too narrow, and can close."], "caution": "Some of these results are doubtful; see the notes after them.", "values": {"host_band_gap_eV": 2.78, "stable_charges": [0, -1], "transition_levels": [{"charges": "0/-1", "above_valence_band_eV": 1.08, "below_conduction_band_eV": 1.7}], "formation_energy_with_fermi_level_at_valence_band_top_eV": {"0": 2.55, "-1": 3.63}, "formation_energy_with_fermi_level_in_mid_gap_eV": 2.24, "growth_for_these_energies": {"favours_the_defect": "most", "chemical_potentials_from_elements_at_0_K_eV": {"P": -0.97, "S": -0.32}, "in_equilibrium_with": ["the phases into which the crystal would decompose, in its place", "elemental Ag", "solid Ag₂S from the Materials Project", "solid Ag₇PS₆ from the Materials Project"]}, "unpaired_electrons": {"0": 1, "-1": 0}, "capture_of_a_carrier": {"charge_before": 0, "captures": "electron", "zero_phonon_line_eV": 1.7, "relaxation_energy_eV": 0.07, "mean_phonon_energy_meV": null, "huang_rhys_factor": null, "classical_barrier_to_nonradiative_capture_eV": null, "emission_peak_if_radiative_eV": 1.63, "emission_width_at_300_K_eV": 0.15}}, "structure": {"cell": {"a": 6.015}, "sites": [["Ag", "3c", 0, 0.5, 0.5], ["Ta", "1b", 0.5, 0.5, 0.5], ["S", "4e", 0.2762, 0.2762, 0.2762]], "relaxed_in": "r²SCAN+rVV10", "starting_structure": "a calculated one, made by putting other elements into a structure from the Materials Project or the Crystallography Open Database and relaxing it with the learned potential PET-OMat"}, "ground_state": {"method": "r²SCAN+rVV10", "program": "our DFT code", "energy_above_hull_meV_per_atom": 34, "magnetic_order": "none"}, "notes_on_the_results": {"notes": ["Aligned by the mean electrostatic potential, HSE06's valence-band top lies 0.41 eV below r²SCAN+rVV10's, and its conduction-band bottom 0.36 eV above r²SCAN+rVV10's, whose gap is 2.01 eV with the supercell's settings. These values leave out spin–orbit coupling, which narrows the ground state's gap by 0.05 eV. Unless it is said below, a deep level stays put while those edges move, so its depth changes by that edge's shift.", "No positive state was found to be stable in the gap (though the crossing (+1/0) lies only 0.13 eV inside the valence band).", "At a charge of −1, it has 1 Ta at 2.40 Å and 3 Ag at 2.44 Å, where S had 1 Ta at 2.33 Å and 3 Ag at 2.53 Å. At a charge of 0, with one unpaired electron and 50% of the atoms' spin on one P, two Ag and one S, it has 1 Ta at 2.41 Å and 3 Ag at 2.42 to 2.48 Å, where S had 1 Ta at 2.33 Å and 3 Ag at 2.53 Å.", "These energies put the crystal 34 meV per atom above its competing phases of other formulas, so it is taken as level with them, which narrows the chemical potentials' range or fixes them.", "At a charge of 0 the defect can capture an electron from the conduction-band bottom, which frees 1.70 eV. The atoms then move, by 1.8 amu^½ Å in mass-weighted distance, and give 0.07 eV to phonons, so the emission peaks at 1.63 eV. Of that relaxation, 0.02 eV is the correction for the cell's size, mostly for the ions' polarisation beyond it. The motion and its forces are only those within the cell. They relax too little within the cell for the phonons' energy to be told from noise, but by a classical estimate the band is 0.15 eV wide at half its height at 300 K. As it came, that energy is 32 meV, for a Huang–Rhys factor of 2.3, which is only for information. The two states' parabolas cross 8.9 eV up, which is the classical barrier to capture without light. Any error in HSE06's gap passes into these energies. With so little relaxation the barrier can't be told from noise either. In our tests in GaN, this method's emission peaks were 0.15 to 0.9 eV too low.", "These further numbers aren't settled. At a charge of 0 the search for a trapped hole found one that is bound by 1.11 eV, but only 18% of it lies on its leading atom. The distortion that traps the hole costs 0.09 eV, so that its light would peak at 1.58 eV.", "These numbers aren't settled, and are only for information. With the Fermi level at the valence-band top, the formation energy came out at 2.68 eV at a charge of +1.", "Only the nearest neighbours are listed, so longer bonds may be left out. HSE06 often makes so wide a gap too narrow, by a few tenths of an eV or, in the widest, by over 2 eV, so levels may lie further from one edge or both than is given, and one just inside the true gap may be missed. The edges' error also passes into the formation energies of charged states, and of those with a shallow or localised carrier."]}, "run_times": {"this_property": ["Our DFT code, r²SCAN single point, 2 runs (8 atoms): 7 s (54 k-points) and 8 s (256 k-points) on 4 vCPUs (AMD EPYC).", "Our DFT code, r²SCAN single point with band energies, 3 runs (8 atoms, 54 k-points): from 7 s (bands at 6 k-points) to 11 s (bands at 4 k-points) on 4 vCPUs, summing to 26 s.", "Our DFT code, HSE06 single point with band energies (8 atoms, 54 k-points, bands at 2 k-points): 42 s on 16 vCPUs (AMD EPYC).", "Our DFT code, r²SCAN single point with band energies (8 atoms, 5×5×5 k-mesh, bands at 4 k-points): 6 s on 4 vCPUs (AMD EPYC).", "Our DFT code, r²SCAN DFPT Γ-point phonons, permittivity and Born charges with their ground state (8 atoms, 5×5×5 k-mesh, further k-points of its own for the field's response): 24 s on 16 vCPUs (AMD EPYC).", "pydefect, finite-size charge corrections, 16 runs: 2 to 3 s each on 4 vCPUs, summing to 41 s.", "Its runs, timed or not, include those on the perfect crystal, and any on an element, but not those behind its hull of competing phases."]}}